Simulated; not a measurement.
{"formula": "BiCuP2Se6", "space_group": "R-3", "property": "Seebeck coefficient against doping and temperature", "of": {"carriers": "electrons"}, "method": {"name": "Boltzmann equation at a constant relaxation time, on r²SCAN's bands with spin–orbit coupling and without rVV10", "program": "The DFT code and BoltzTraP2 26.3.1", "known_error": "In our only tests with gaps over 1 eV in r²SCAN, on three oxides and TiCoSb, whose gaps reach 2.2 eV, it fell short of all 14 measured coefficients, typically by a third. Our checks add no k-points between the lines that a note describes, so a value can occasionally be off by several times what they show, above all where many bands cross near an edge, as in a supercell."}, "notes": ["Each mass is that of one parabolic band with as many electrons and the same conductivity or Seebeck coefficient. Those are of the electrons alone, and count the undoped crystal's own among them.", "The values without an axis are for grains of all orientations side by side.", "While one sign of carrier conducts, the coefficient depends on how the relaxation time changes with energy, and not on its length. The second set of values has scattering in proportion to the density of states, which in doped crystals missed measurements by more, nearly always falling short, and sometimes had the wrong sign.", "The highest power factor is sought among the dopings of 10¹⁷ to 10²¹ per cm³ that give the coefficient the carriers' own sign, and leave the Fermi level within 0.5 eV of the gap.", "Doping only moves the Fermi level in the static crystal's bands, which is crude at 10²¹ per cm³. Phonon drag and polarons are left out, and whether the crystal can be so doped or so heated isn't calculated.", "The remaining notes are on the crystal's structure and ground state.", "r²SCAN+rVV10 puts Cu's and Ag's filled d levels too high, so such a compound's gap is typically 0.6 to 1.1 eV too narrow, and can close.", "With spin–orbit coupling a gap in r²SCAN+rVV10 is usually too narrow, so it needn't be nearer the real one than the gap without."], "caution": "Some of these results are doubtful; see the notes after them.", "structure": {"cell": {"a": 6.569, "c": 40.469}, "sites": [["Bi", "6c", 0, 0, 0.0909], ["Cu", "6c", 0, 0, 0.3837], ["P", "6c", 0, 0, 0.2205], ["P", "6c", 0, 0, 0.2765], ["Se", "18f", 0.0059, 0.3544, 0.3723], ["Se", "18f", 0.0093, 0.6245, 0.1272]], "relaxed_in": "r²SCAN+rVV10", "starting_structure": "a calculated one from the Open Quantum Materials Database"}, "values": {"net_doping_per_cm3": [1e+18, 1e+19, 1e+20, 1e+21], "seebeck_coefficient_microvolt_per_K": {"300 K": [-391, -216, -128, -40], "600 K": [-576, -382, -213, -65], "900 K": [-632, -452, -262, -83]}, "seebeck_coefficient_with_scattering_by_density_of_states_microvolt_per_K": {"300 K": [-308, -125, 18, -3], "600 K": [-444, -249, -70, 16], "900 K": [-523, -329, -138, 7]}, "seebeck_coefficient_by_axis_microvolt_per_K": {"a": {"300 K": [-393, -218, -130, -40], "600 K": [-578, -385, -215, -65], "900 K": [-636, -454, -263, -83]}, "c": {"300 K": [-370, -190, -83, -33], "600 K": [-533, -340, -174, -58], "900 K": [-547, -422, -236, -80]}}, "conductivity_over_relaxation_time_1e18_per_ohm_m_s": {"300 K": [0.081, 0.73, 4.3, 22], "600 K": [0.039, 0.38, 3.1, 18], "900 K": [0.025, 0.24, 2.2, 14]}, "conductivity_over_relaxation_time_by_axis_1e18_per_ohm_m_s": {"a": {"300 K": [0.11, 1.0, 6.2, 31], "600 K": [0.055, 0.53, 4.5, 26], "900 K": [0.036, 0.35, 3.2, 20]}, "c": {"300 K": [0.017, 0.15, 0.68, 2.1], "600 K": [0.0062, 0.059, 0.43, 1.8], "900 K": [0.0035, 0.032, 0.28, 1.5]}}, "undoped_seebeck_coefficient_microvolt_per_K": {"600 K": -471, "900 K": -272}, "undoped_seebeck_coefficient_with_scattering_by_density_of_states_microvolt_per_K": {"600 K": -971, "900 K": -623}, "undoped_seebeck_coefficient_by_axis_microvolt_per_K": {"a": {"600 K": -568, "900 K": -339}, "c": {"600 K": 375, "900 K": 353}}, "undoped_conductivity_over_relaxation_time_1e18_per_ohm_m_s": {"600 K": 6.4e-05, "900 K": 0.0052}, "undoped_conductivity_over_relaxation_time_by_axis_1e18_per_ohm_m_s": {"a": {"600 K": 8.6e-05, "900 K": 0.0071}, "c": {"600 K": 2e-05, "900 K": 0.0015}}, "undoped_carriers_of_each_sign_per_cm3": {"600 K": 1200000000000000.0, "900 K": 1.5e+17}, "fermi_level_above_the_conduction_band_bottom_eV": {"300 K": [-0.05, 0.02, 0.11, 0.25], "600 K": [-0.2, -0.08, 0.05, 0.23], "900 K": [-0.39, -0.21, -0.02, 0.2]}, "conductivity_mass_in_electron_masses": {"300 K": [0.35, 0.39, 0.65, 1.3], "600 K": [0.73, 0.75, 0.9, 1.6], "900 K": [1.2, 1.2, 1.3, 2.0]}, "seebeck_mass_in_electron_masses": {"300 K": [0.45, 0.51, 1.1, 1.3], "600 K": [0.95, 0.98, 1.2, 1.1], "900 K": [1.1, 1.1, 1.2, 0.97]}, "highest_power_factor_over_relaxation_time_1e10_W_per_m_K2_s": {"300 K": 8.2, "600 K": 16, "900 K": 18}, "doping_at_that_power_factor_per_cm3": {"300 K": 2e+20, "600 K": 3e+20, "900 K": 3e+20}, "seebeck_coefficient_at_that_power_factor_microvolt_per_K": {"300 K": -101, "600 K": -156, "900 K": -182}, "gap_of_these_bands_eV": 1.22}, "ground_state": {"method": "r²SCAN+rVV10", "program": "dft", "energy_above_hull_meV_per_atom": 5, "magnetic_order": "none"}, "notes_on_the_results": {"notes": ["The undoped crystal's own electrons and holes change the coefficient by 10 μV/K or more up to 10¹⁸ per cm³ at 900 K, and the second set's often at heavier doping and lower temperature too. Those values hang on the gap, and on giving electrons and holes the same relaxation time. r²SCAN usually makes a gap too narrow.", "The bands have a gap of 1.22 eV, against a gap of 1.46 eV without spin–orbit coupling.", "The sums count the calculated bands' states within 1.2 eV of the band edges, with BoltzTraP2's limit on the Fermi function's argument (fd._FD_XMAX) set to 60. For the second set, our script finds the mean squared velocity at each energy in bins of 0.005 meV, on up to eight randomly shifted k-meshes.", "BoltzTraP2 interpolated the bands from 409 k-points that symmetry leaves distinct, and misses further points near the edges by about 1 meV. The crystal's lattice planes lie up to 13.5 Å apart, so each k-point near a band edge was put on a line of 16 across the zone, at right angles to those planes. As a check, the sums were repeated with lines of half as many, and with a Fourier series that is smoother from one line to the next, each time with other random shifts. That changes the given tables of Seebeck coefficients and conductivities by 3% or less, with a coefficient's size taken as at least 86 μV/K and at most 500.", "The undoped values hang on the gap, and the coefficient above all on the assumption that electrons and holes have the same relaxation time. At 600 K they hold only for a perfect crystal, since a real one's defects can outnumber so few carriers. At 300 K so few carriers cross the gap that they aren't given.", "The remaining notes are on the crystal's structure and ground state.", "The ground state's band edges weren't searched for again with spin–orbit coupling, so its gap with that may be too wide."]}, "run_times": {"this_property": ["r²SCAN single point (20 atoms, 25 k-points): 14 s on 4 vCPUs (AMD EPYC).", "r²SCAN single point (20 atoms, 98 k-points): 10 s on 16 vCPUs (AMD EPYC).", "r²SCAN single point with band energies, 3 runs (20 atoms, 25 k-points): from 8 s (bands at 19 k-points) to 14 s (bands at 26 k-points) on 16 vCPUs (AMD EPYC), summing to 32 s.", "r²SCAN+SOC single point with band energies, 3 runs (20 atoms, 25 k-points): from 20 s (bands at 10 k-points) to 1.9 min (bands at 111 k-points) on 16 vCPUs (AMD EPYC), summing to 2.8 min.", "r²SCAN+SOC single point with band energies, 3 runs (20 atoms, 25 k-points): from 3.6 min to 3.8 min (both of those: bands at 105 k-points) on 16 vCPUs (Intel Xeon), summing to 11 min.", "BoltzTraP2, band interpolation and Boltzmann transport, 3 runs (20 atoms, 18 bands): from 15 s (205 irreducible k-points) to 22 s (409 irreducible k-points) on 4 vCPUs (AMD EPYC), summing to 55 s.", "Together these used 3.9 vCPU-hours."]}}